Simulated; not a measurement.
{"formula": "Li3BaSb2", "space_group": "C2/m", "property": "Bader charges", "method": {"name": "r²SCAN+rVV10, with Bader's analysis of the density", "program": "our DFT code", "known_error": "In our tests on over 100 crystals, our DFT code's and VASP's mean charges of an element differed by 0.01 e in the median, and by about 0.3 e at most, in perchlorates, where our DFT code's match a calculation with all the electrons."}, "notes": ["Sites are numbered by element in the order of the structure's list, and are given only where an element's atoms differ by 0.05 e or more.", "A Bader charge is not an oxidation state: in a salt it's usually smaller, and in an alloy it also counts how the atoms share the space.", "Our own script averages the atoms' charges, and gives any maximum of the density on a bond between two like atoms of a non-metal or metalloid to those atoms.", "The values leave out spin–orbit coupling."], "caution": "The crystal's structure or ground state is in some doubt; see the notes after the results.", "structure": {"cell": {"a": 16.964, "b": 4.766, "c": 8.394, "beta": 114.83}, "sites": [["Li", "4i", 0.0267, 0, 0.3551], ["Li", "4i", 0.3134, 0, 0.5418], ["Li", "4i", 0.3934, 0, 0.3054], ["Ba", "4i", 0.1496, 0, 0.0809], ["Sb", "4i", 0.1806, 0, 0.6693], ["Sb", "4i", 0.4799, 0, 0.8181]], "relaxed_in": "r²SCAN+rVV10", "starting_structure": "a calculated one from the Alexandria database"}, "values": {"mean_charges_e": {"Li": 0.86, "Ba": 1.29, "Sb": -1.93}, "charges_of_unlike_sites_e": {"Sb1": -2.3, "Sb2": -1.57}, "mean_basin_volumes_Å3": {"Li": 4.1, "Ba": 30.2, "Sb": 55.7}}, "ground_state": {"method": "r²SCAN+rVV10", "program": "our DFT code", "energy_above_hull_meV_per_atom": 18, "magnetic_order": "none"}, "notes_on_the_results": {"notes": ["The remaining notes are on the crystal's structure and ground state.", "In r²SCAN+rVV10, a gap as narrow as this crystal's is often half the real one, or less."]}, "run_times": {"this_property": ["Our DFT code, r²SCAN+rVV10 single point with Bader charges (12 atoms, 135 k-points): 7 s on 16 vCPUs (AMD EPYC)."]}}